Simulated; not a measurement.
{"formula": "HgAl2S4", "space_group": "I-4", "property": "surface energy and band edges", "of": {"face": "(0 0 1)", "terminations": ["half a plane of Al, with 2 S at 1.17 Å beneath it as cut", "half a plane of Al, with 2 S at 1.18 Å beneath it as cut"]}, "method": {"name": "r²SCAN on a slab, with HSE06 for the band edges that are marked so", "program": "dft", "known_error": "In our tests on ten faces, ionisation energies were on average 0.4 eV off in HSE06 and 0.8 in r²SCAN, and up to 1.1 and 1.7 too low (MgO), and seven faces' affinities 0.3 and 0.4 eV off on average, and up to 0.9 and 1.2; the surface energy is untested."}, "notes": ["The band edges are the crystal's own, and leave out the face's states in the gap, which either side may hold.", "The cut leaves half of one plane on each side, and a face that ends in a whole plane can have very different values.", "The cut breaks 6.4 Al–S (2.26 Å) bonds per nm², for the two new faces together.", "The slab's two sides differ, so its energy and stress are their means, and any pair of numbers is in the order of the terminations.", "The slab is bare and stoichiometric. A learned potential (PET-OMat) chose its cut and starting positions, from which r²SCAN relaxed it, with its middle held. A reconstruction may have been missed.", "The values leave out spin–orbit coupling.", "The remaining notes are on the crystal's structure and ground state.", "The gap in r²SCAN is typically 20 to 30% too narrow, by our tests."], "caution": "Some of these results are doubtful; see the notes after them.", "values": {"mean_surface_energy_J_per_m2": 0.65, "ionisation_energy_eV": [7.58, 7.58], "electron_affinity_eV": [5.09, 5.09], "ionisation_energy_hse06_eV": [8.02, 8.02], "electron_affinity_hse06_eV": [4.89, 4.89], "filled_surface_states_above_valence_top_eV": 1.1, "mean_tensile_surface_stress_averaged_over_directions_N_per_m": -0.5, "outer_atoms_move_out_from_slab_middle_A": [{"Al": -2.84}, {"Al": -2.84}]}, "structure": {"cell": {"a": 5.581, "c": 10.233}, "sites": [["Hg", "2a", 0, 0, 0], ["Al", "2b", 0, 0, 0.5], ["Al", "2c", 0, 0.5, 0.25], ["S", "8g", 0.2331, 0.2199, 0.6352]], "relaxed_in": "r²SCAN", "starting_structure": "a measured one from the Crystallography Open Database", "slab": {"atoms": 56, "thickness_A": 20.5, "surface_cell": {"a": 7.89, "b": 7.89, "gamma": 90.0}}}, "ground_state": {"method": "r²SCAN", "program": "dft", "energy_above_hull_meV_per_atom": 0, "magnetic_order": "none"}, "notes_on_the_results": {"notes": ["Relaxing forms new Al–S bonds of 2.32 Å in place of severed ones.", "It moves Al atoms by up to 2.8 Å, so the values are of a face that has rearranged, and may no longer end as it was cut."]}, "run_times": {"this_property": ["The learned potential PET-OMat, first guess at the structure, which DFT may not use (7 atoms): 9 s on 4 vCPUs (Intel Xeon).", "The learned potential PET-OMat, screening and relaxations of candidate slabs, 4 runs (at most 128 atoms): from 49 s (1 face) to 4.2 min (13 faces) on 16 vCPUs, summing to 7.7 min.", "r²SCAN single point, 14 runs: from 13 s (42 atoms, 9 k-points, cell with vacuum) to 98 s (35 atoms, 90 k-points, cell with vacuum) on 16 vCPUs, summing to 9.0 min.", "r²SCAN single point, 7 runs: from 10 s (7 atoms, 80 k-points) to 47 s (28 atoms, 8 k-points, cell with vacuum) on 4 vCPUs (Intel Xeon), summing to 2.7 min.", "r²SCAN relaxation in a fixed cell, 4 runs (cell with vacuum): from 16 s (28 atoms, 6 k-points, 6 steps) to 35 s (56 atoms, 9 k-points, 5 steps) on 16 vCPUs, summing to 1.7 min.", "r²SCAN single point with band energies, 2 runs (cell with vacuum): 36 s (56 atoms, 9 k-points, bands at 20 k-points) and 53 s (42 atoms, 8 k-points, bands at 18 k-points) on 16 vCPUs.", "r²SCAN single point with band energies (7 atoms, 4×4×4 k-mesh, bands at 1 k-point): 6 s on 4 vCPUs (Intel Xeon).", "HSE06 single point with band energies (7 atoms, 4×4×4 k-mesh, bands at 1 k-point): 10 s on 16 vCPUs (AMD EPYC).", "HSE06 single point, 2 runs (cell with vacuum): 43 s (28 atoms, 6 k-points) and 1.8 min (42 atoms, 4 k-points) on 16 vCPUs.", "Together these used 6.2 vCPU-hours.", "These runs were for 5 cuts of its faces together."]}}